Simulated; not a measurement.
{"formula": "LaMgCuAu", "space_group": "F-43m", "property": "orbital make-up of the electronic states", "method": {"name": "r²SCAN, with Löwdin's projections of the states", "program": "our DFT code", "known_error": "In our tests on 61 crystals, our DFT code and VASP agreed within 0.05 eV on a centre and 1 point on a share nine times in ten, but another choice of orbitals often changes a share by 10 to 60% of itself, and typically moves a centre by 0.1 eV, or by 0.3 for an early metal's d and 0.7 for a metal's p."}, "notes": ["Our DFT code projects the states on free atoms' orbitals, made orthogonal by Löwdin's method, and our own script averages over energy, so counts and shares are approximate.", "A shell's centre is the mean energy of the middle 80% of its filled states, over all its element's atoms, and its marks are the means around their 10% and 90% points. Its count includes its share of the bonds, so a formally empty shell has one too.", "Energies are from the Fermi level, and states are counted down to −12 eV, or −17 for La 5d. A shell may have gaps between its marks, so its centre is a mean and needn't be a level. Weight in a distant band can pull a mark far out, and the centre too.", "Densities of states are of both spins, and are converged to about 5%, except beside narrow peaks and in dips. Those at the Fermi level are averaged over about 0.1 eV, so beside a steep edge they take in its tail.", "The rest of the states lies in shells that aren't named, such as most elements' outer s, or in no orbital, as between the atoms. Most metals' empty p shells aren't projected on, so their neighbours' counts and shares take in part of that weight.", "The d shell of La is wide enough to take in part of the neighbours' states, so its weight in the filled states and at the Fermi level can be too high.", "The f shell of La is empty in the free atom, so its count is mixed in from other states, and its weight in the filled states and at the Fermi level depends much on the projection.", "These states are calculated without spin–orbit coupling, which would split Au 5d."], "values": {"filled_shells": {"La 5d": {"electrons_per_atom": 2.9, "centre_eV": -2.24, "lower_mark_eV": -5.1, "upper_mark_eV": -0.2}, "La 4f": {"electrons_per_atom": 0.2, "centre_eV": -2.28, "lower_mark_eV": -4.9, "upper_mark_eV": -0.1}, "Cu 3d": {"electrons_per_atom": 9.8, "centre_eV": -2.76, "lower_mark_eV": -3.1, "upper_mark_eV": -2.4}, "Au 5d": {"electrons_per_atom": 9.6, "centre_eV": -4.87, "lower_mark_eV": -5.3, "upper_mark_eV": -4.1}}, "states_at_the_fermi_level_per_eV_per_atom": 0.89, "mean_states_per_eV_per_atom_in_ranges_from_the_fermi_level": {"−1.5 to 0 eV": 0.44, "−0.3 to 0 eV": 0.65, "0 to 0.3 eV": 0.76, "0 to 1.5 eV": 0.47}, "shares_at_the_fermi_level_percent": {"La 5d": 54, "Cu 3d": 4, "La 4f": 4, "Au 5d": 3, "the rest": 35}, "states_at_the_fermi_level_per_eV_per_atom_of_its_element": {"La 5d": 1.93, "La 4f": 0.13, "Cu 3d": 0.16, "Au 5d": 0.11}}, "structure": {"cell": {"a": 7.039}, "sites": [["La", "4a", 0, 0, 0], ["Mg", "4b", 0.5, 0.5, 0.5], ["Cu", "4c", 0.25, 0.25, 0.25], ["Au", "4d", 0.75, 0.75, 0.75]], "relaxed_in": "r²SCAN", "starting_structure": "a calculated one from the Alexandria database"}, "ground_state": {"method": "r²SCAN", "program": "our DFT code", "energy_above_hull_meV_per_atom": 122, "magnetic_order": "none"}, "notes_on_the_results": {"notes": ["Within 1.5 eV of the Fermi level the density of states, per eV and atom and averaged over about 0.1 eV, is highest (0.94) at +0.05 eV. It stays above half of that from −0.28 to +0.33 eV. Within 1.5 eV of the Fermi level it is lowest (0.25) at +0.70 eV."]}, "run_times": {"this_property": ["Our DFT code, r²SCAN single point with density of states (4 atoms, 9×9×9 k-mesh, 16×16×16 k-mesh for the density of states): 47 s on 4 vCPUs (Intel Xeon)."]}}